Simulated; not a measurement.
{"what": "The least recoil energy that knocks Ir off a surface, as in sputtering and in the ion step of plasma atomic layer etching", "surface": "bare Ir(111)", "kick": "It's given to the Ir atom, 50° from the outward normal, towards one azimuth that was drawn at random from those with no atom straight ahead.", "series": "Other records change the material, its ending, the modifier, its coverage, the kicked atoms or the angle.", "method": "Born–Oppenheimer molecular dynamics in plane-wave PAW DFT, with r²SCAN in VASP, a cutoff of 400 eV and no dipole correction. It has a shifted 2×2 mesh, Gaussian smearing of 0.2 eV, whose free energy it follows, and the PAW file Ir.", "search": "The kicked atoms are given one common velocity, and the rest start still, at 0 K. Velocity Verlet moves them on VASP's forces, with no thermostat and a time step that keeps each move under about 0.1 Å. As bonds stretch, the electrons are solved again from spin-polarised starts, and a lower state is taken. A trial near the threshold then goes back to about where that state became the lower. The energy that it still gains is added to the outward motion of the kicked atoms and their ligands. A trial ends once the leading atom has turned back, or has come clear, with whatever it carries, by 2.5 Å more than the covalent radii's sum and at least 4 Å, or by 0.8 Å less once it's over the whole slab and pulled by under 0.2 eV/Å. One that does neither in 1.6 ps or 700 steps, or that nears the slab's next image, counts as not leaving. One that is clear counts as leaving if it has energy to spare. That is its kinetic energy along the normal, less the binding that remains and the numerical drift of the total energy, of which a hot molecule, or one with atoms that weren't kicked, is charged only its rise's share. The binding comes from the slab and the fragment calculated apart, each neutral and as it stands. Kicks are tried until one that takes it off and one that doesn't lie within 6%. That assumes that a stronger kick never does less, which can fail where the atom runs into others or can take them with it. Where that seemed likely, a weaker kick was tried too.", "limits": "This is one site and one direction, and counts only the first flight. What leaves is taken to be neutral, and the electrons stay in their lowest state that was found. Their total spin is free to change, which a real flight may be too quick for, and would then cost more. There are no vibrations, which would spread the threshold, and no spin–orbit coupling, which would lower it for a heavy open-shell atom. It isn't the ion energy at which sputtering begins, since an ion passes on only part of its energy, and that has to be turned outwards.", "check_against_measurements": "Three thresholds in r²SCAN were checked against electron-beam damage. A threshold's largest part is the energy to free an atom, which was checked by 24 elements' cohesive energies, without zero-point or spin–orbit terms. In r²SCAN those are a mean of 0.36 eV (6%) off, and the differences between elements 0.51 eV (25%), of which 94% have the right sign. The three thresholds meet the marks that were set beforehand, but those differences miss theirs, of 20%, so a comparison between elemental solids is rough. Ir's own cohesive energy is 7.11 eV, 2.4% over the measured one (Kittel, 2005).", "slab": "Ir₆₀, over 76 Å². The slab was cut from the bulk crystal, with 5 atomic layers. The lowest 2 are held at the bulk's places. Its lattice is r²SCAN+rVV10's, from our DFT code. Its free atoms were relaxed in r²SCAN in VASP, to a largest force of 0.03 eV/Å. The relaxation was local, and in this one cell, so it can miss a reconstruction of the real face.", "threshold_in_r²SCAN": {"eV": 14.1, "between_eV": [13.77, 14.53], "found": "as the middle of those two kicks, to within 2.7%", "the_Ir_leaves_just_above_it_as": "Ir", "ratio_to_the_frozen_removal_energy": 1.58, "note": "After a kick of 13.77 eV, Ir turns back, with any bonds to the slab stretched far or broken. It then still has 2.4 eV of sideways motion, and wasn't followed further, so it might bounce off, and a kick under this threshold remove it in the end."}, "the_kicked_atoms": {"about": "In r²SCAN, before the kick. Bonds are judged by distance, up to 1.25 times the covalent radii's sum, but none is counted between a compound's cations, and only one for an H on a non-metal. Bader's charges scatter by about 0.1 e between like atoms.", "kicked_mass_Da": 192.2, "depth_of_the_Ir_under_the_highest_atom_Å": 0.0, "bonds_to_the_rest_Å": {"Ir–Ir": [2.68, 2.68, 2.69, 2.71, 2.71, 2.71, 2.71, 2.71, 2.71]}, "in_the_way": "Going straight, a kicked Ir would pass 1.98 Å from Ir 59. They're 2.71 Å apart at rest, and their covalent radii sum to 2.82. So it probably has to squeeze past, and the threshold may not be a measure of its bonds alone.", "Bader_charges_e": {"the_kicked_Ir": -0.06, "mean_of_the_atoms_that_hold_it": {"Ir": -0.02}}}, "frozen_removal_energy": {"about": "The energy to take the kicked atoms far away with every atom frozen, theirs and the slab's, as single points on the r²SCAN structure. The slab and the free atoms are each neutral, and each the lowest that a few starting spins led to. The other methods start from r²SCAN's electronic states, and only rVV10 has long-range dispersion. Nothing relaxes, so it's more than a desorption energy.", "eV": {"r²SCAN": 8.94, "r²SCAN+rVV10": 9.4, "PBEsol": 10.39, "RPBE": 8.05}, "the_methods": "agree that it costs energy", "spread_eV": 2.34, "spread_%_of_r²SCAN's": 26.2, "moments_in_r²SCAN_μB": {"free Ir": 3, "the slab that is left": 0.13}}, "trials_in_r²SCAN": [{"kick_eV": 11.96, "outcome": "the Ir turned back", "after_fs": 253, "steps_calculated": 64, "highest_rise_Å": 3.2, "gained_by_changes_of_spin_state_eV": 0.02, "drift_of_the_total_energy_%_of_the_kick": -0.3}, {"kick_eV": 13.77, "outcome": "the Ir turned back, while still moving fast sideways", "after_fs": 484, "steps_calculated": 112, "highest_rise_Å": 4.23, "gained_by_changes_of_spin_state_eV": 0.01, "drift_of_the_total_energy_%_of_the_kick": -0.5}, {"kick_eV": 14.53, "outcome": "Ir leaves", "after_fs": 323, "steps_calculated": 87, "highest_rise_Å": 4.79, "kinetic_energy_along_the_normal_eV": 0.42, "binding_that_remains_eV": 0.12, "spare_eV": 0.31, "gained_by_changes_of_spin_state_eV": 0.04, "drift_of_the_total_energy_%_of_the_kick": -0.1}, {"kick_eV": 15.44, "outcome": "Ir leaves", "after_fs": 270, "steps_calculated": 81, "highest_rise_Å": 4.86, "kinetic_energy_along_the_normal_eV": 1.09, "binding_that_remains_eV": 0.11, "spare_eV": 0.92, "gained_by_changes_of_spin_state_eV": 0.03, "drift_of_the_total_energy_%_of_the_kick": 0.4}, {"kick_eV": 19.94, "outcome": "Ir leaves", "after_fs": 181, "steps_calculated": 72, "highest_rise_Å": 4.73, "kinetic_energy_along_the_normal_eV": 4.27, "binding_that_remains_eV": 0.13, "spare_eV": 4.2, "gained_by_changes_of_spin_state_eV": 0.01, "drift_of_the_total_energy_%_of_the_kick": -0.3}], "the_slowest_flight_that_left": {"about": "In r²SCAN, after the kick of 14.53 eV. The rise, the kinetic energy and the pull are along the normal, for the centre of mass of the kicked atoms with any ligands that hung on them, less any that have broken away. Their moment is that within the PAW spheres, which hold only part of it.", "columns": ["fs", "rise_Å", "kinetic_energy_eV", "the_cell's_potential_energy_eV", "pull_back_eV_per_Å", "moment_μB"], "rows": [[22.37, 0.54, 5.61, 2.63, -0.78, 0.0], [41.54, 1.01, 6.87, 3.72, -2.87, 0.0], [61.59, 1.55, 7.07, 4.12, 2.18, 0.0], [79.48, 2.01, 5.76, 5.72, 3.41, 1.72], [102.04, 2.51, 4.05, 6.89, 3.25, 2.06], [130.57, 3.02, 2.53, 7.76, 2.7, 2.2], [166.6, 3.51, 1.38, 8.82, 1.87, 2.37], [216.02, 4.01, 0.75, 10.14, 0.79, 2.47], [283.34, 4.53, 0.49, 9.76, 0.32, 2.52]], "hardest_pull_eV_per_Å": 3.54, "at_a_rise_of_Å": 2.15, "as_Ir_comes_clear": {"angle_from_the_normal_deg": 69, "kinetic_energy_of_its_sideways_motion_eV": 2.87, "kinetic_energy_of_the_slab_eV": 1.14, "largest_move_of_an_atom_of_the_slab_Å": 0.29}}, "least_energy_of_a_particle_that_could_give_the_kick": {"about": "By the kinematics of one elastic head-on collision, from the r²SCAN threshold. They hold only for one direct hit from behind the atom, as by an electron that has crossed a thin foil, and aren't thresholds for a plasma's ions.", "an_ion_eV": {"He": 177.0, "Ne": 41.1, "Ar": 24.8, "Kr": 16.7, "Xe": 14.7}, "an_electron_keV": 725.0}, "tests_of_the_method": {"The frozen removal energy in r²SCAN on a shifted 4×4 mesh": {"eV": 8.91, "difference_eV": -0.03, "difference_%": -0.4}}, "structure": {"about": "In Å, with atoms counted from 0.", "cell": [[9.391, 0.0, 0.0], [-4.695, 8.133, 0.0], [0.0, 0.0, 22.8]], "symbols": ["Ir", "Ir", "Ir", "Ir", "Ir", "Ir", "Ir", "Ir", "Ir", "Ir", "Ir", "Ir", "Ir", "Ir", "Ir", "Ir", "Ir", "Ir", "Ir", "Ir", "Ir", "Ir", "Ir", "Ir", "Ir", "Ir", "Ir", "Ir", "Ir", "Ir", "Ir", "Ir", "Ir", "Ir", "Ir", "Ir", "Ir", "Ir", "Ir", "Ir", "Ir", "Ir", "Ir", "Ir", "Ir", "Ir", "Ir", "Ir", "Ir", "Ir", "Ir", "Ir", "Ir", "Ir", "Ir", "Ir", "Ir", "Ir", "Ir", "Ir"], "positions": [[-1.565, 2.711, 2.0], [-1.565, 5.422, 2.0], [-3.913, 6.777, 2.0], [0.783, 1.356, 2.0], [0.783, 4.066, 2.0], [3.13, 0.0, 2.0], [3.13, 2.711, 2.0], [3.13, 5.422, 2.0], [0.783, 6.777, 2.0], [5.478, 1.356, 2.0], [5.478, 4.066, 2.0], [7.826, 0.0, 2.0], [-0.783, 1.356, 4.214], [-0.783, 4.066, 4.214], [-3.13, 5.422, 4.214], [1.565, 0.0, 4.214], [1.565, 2.711, 4.214], [-0.783, 6.777, 4.214], [3.913, 1.356, 4.214], [3.913, 4.066, 4.214], [1.565, 5.422, 4.214], [6.261, 0.0, 4.214], [6.261, 2.711, 4.214], [3.913, 6.777, 4.214], [-0.001, -0.002, 6.434], [-0.001, 2.709, 6.434], [-2.349, 4.065, 6.434], [-2.349, 6.776, 6.434], [2.347, 1.354, 6.434], [-0.001, 5.42, 6.434], [4.694, -0.002, 6.434], [4.694, 2.709, 6.434], [2.347, 4.065, 6.434], [2.347, 6.775, 6.434], [7.042, 1.354, 6.434], [4.694, 5.42, 6.434], [-3.917, 6.77, 8.661], [0.778, 1.348, 8.661], [-1.57, 2.703, 8.66], [-1.57, 5.414, 8.66], [3.126, -0.008, 8.661], [0.778, 4.059, 8.661], [0.778, 6.77, 8.661], [5.474, 1.348, 8.661], [3.126, 2.703, 8.66], [3.126, 5.414, 8.661], [7.821, -0.008, 8.661], [5.474, 4.059, 8.661], [-3.131, 5.421, 10.842], [1.566, 0.0, 10.842], [-0.783, 1.355, 10.842], [-0.782, 4.066, 10.842], [-0.782, 6.778, 10.842], [1.565, 2.712, 10.842], [1.565, 5.421, 10.842], [6.261, 0.0, 10.842], [3.912, 1.355, 10.842], [3.913, 4.066, 10.842], [3.913, 6.778, 10.842], [6.261, 2.711, 10.842]], "held_atoms": [0, 1, 2, 3, 4, 5, 6, 7, 8, 9, 10, 11, 12, 13, 14, 15, 16, 17, 18, 19, 20, 21, 22, 23], "kicked_atoms": [48], "direction_of_the_kick": [-0.345, -0.684, 0.643], "moves_of_over_0.2_Å_by_the_end_of_the_trial_at_14.53_eV": {"Ir 48": [-2.73, -5.13, 4.79], "Ir 56": [-0.12, -0.22, 0.14]}}, "run_times": ["r²SCAN relaxation in VASP (60 atoms): 1,161 s on 32 vCPUs (AMD EPYC).", "single point in VASP (r²SCAN), 7 runs (59 to 60 atoms): 275 to 950 s each on 32 vCPUs (AMD EPYC).", "single points of a free atom or molecule in VASP, in several spin states (r²SCAN) (1 atoms): 1,079 s on 16 vCPUs (AMD EPYC).", "a leg of a r²SCAN trajectory in VASP, 22 runs (60 atoms): 1,752 to 11,101 s each on 32 vCPUs (AMD EPYC, Intel Xeon).", "single points in VASP (r²SCAN, r²SCAN+rVV10, PBEsol, RPBE), 2 runs (59 to 60 atoms): 259 to 803 s each on 32 vCPUs (AMD EPYC).", "single points of a free atom or molecule in VASP, in several spin states (r²SCAN, r²SCAN+rVV10, PBEsol, RPBE) (1 atoms): 1,792 s on 16 vCPUs (AMD EPYC).", "r²SCAN single point in VASP, with Bader's charges by critic2 (60 atoms): 293 s on 32 vCPUs (Intel Xeon)."]}